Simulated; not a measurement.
{"material": "an amorphous solid of 65.0% SiO₂, 5.0% B₂O₃, 17.6% K₂O, 7.5% CaO, 4.9% MgO by moles", "nominal_atomic_percent": {"B": 3.36, "Ca": 2.52, "K": 11.83, "Mg": 1.65, "O": 58.8, "Si": 21.84}, "how_its_cells_were_made": "The learned potential PET-MAD-S 1.6 cooled 6 melts of about 101 atoms (starting temperature 3700 to 4400 K) at 100 to 120 K/ps, with its pressure corrected to DFT's, to 45% of their starting temperature, and then to 300 K in a few ps. VASP, in r²SCAN+rVV10 without spin, then relaxed each glass's atoms and volume at 0 K. Springs kept the hot anions from pairing. So fast a quench leaves more disorder than a real glass has, and the composition may really crystallise or unmix.", "cell": "Number 2 of 6. One cell's values scatter about the glass's.", "atoms_in_the_cell": {"B": 3, "Ca": 3, "K": 11, "Mg": 1, "O": 58, "Si": 22}, "structure": {"method": "A learned potential's quench, last relaxed in r²SCAN+rVV10 by our DFT code.", "cubic_cell_side_angstrom": 11.559, "positions_angstrom": {"B": [[0.24, 6.86, 0.69], [11.55, 6.35, 5.64], [6.47, 10.1, 10.68]], "Ca": [[2.51, 5.16, 5.59], [1.38, 6.66, 8.85], [8.13, 11.55, 1.24]], "K": [[1.36, 11.01, 7.19], [3.12, 8.75, 0.93], [10.41, 0.56, 9.81], [5.13, 10.6, 4.11], [11.23, 10.56, 2.45], [1.39, 1.12, 0.85], [4.55, 2.81, 2.39], [0.75, 3.03, 8.12], [11.2, 3.02, 3.62], [9.07, 7.34, 2.69], [10.16, 8.44, 7.45]], "Mg": [[5.38, 6.36, 2.64]], "O": [[2.24, 8.15, 3.71], [3.01, 5.32, 7.73], [7.42, 0.19, 3.28], [0.93, 8.93, 9.0], [4.88, 8.24, 3.08], [3.36, 1.1, 5.72], [3.56, 11.36, 11.01], [6.55, 5.77, 10.72], [10.28, 1.38, 1.72], [10.17, 6.19, 5.8], [7.0, 5.39, 2.56], [5.71, 5.38, 7.91], [4.33, 7.6, 8.08], [8.43, 7.49, 11.15], [0.6, 7.34, 1.92], [4.02, 8.3, 5.59], [4.11, 11.52, 2.02], [8.51, 1.68, 11.42], [5.98, 10.51, 0.34], [2.12, 1.93, 3.33], [4.05, 5.9, 9.99], [0.77, 10.16, 0.01], [6.34, 2.76, 9.59], [3.8, 2.12, 9.9], [9.87, 3.61, 6.33], [9.19, 9.51, 1.14], [7.94, 2.4, 7.56], [7.79, 5.3, 6.33], [4.0, 3.24, 4.93], [0.64, 7.53, 11.11], [0.56, 6.13, 4.35], [8.67, 1.6, 5.18], [1.53, 0.84, 9.44], [4.91, 3.92, 11.51], [5.98, 1.33, 5.11], [5.62, 9.87, 9.64], [9.11, 5.08, 10.43], [5.48, 1.44, 0.23], [5.39, 9.88, 7.05], [4.56, 6.35, 0.94], [3.93, 6.08, 4.09], [1.47, 3.15, 5.63], [9.01, 4.64, 4.06], [10.72, 3.24, 11.39], [0.77, 6.63, 6.66], [8.93, 3.71, 1.67], [11.15, 8.55, 4.08], [7.94, 6.65, 8.64], [10.24, 9.16, 10.21], [6.47, 7.53, 6.59], [7.81, 9.97, 10.5], [6.41, 0.42, 8.32], [7.13, 2.87, 3.41], [11.03, 5.73, 0.61], [5.24, 2.51, 7.26], [3.81, 11.43, 8.44], [10.35, 1.15, 7.27], [0.1, 5.04, 9.64]], "Si": [[5.16, 2.57, 10.67], [4.72, 2.05, 5.81], [7.96, 4.17, 2.87], [8.98, 9.02, 11.21], [9.26, 2.08, 6.63], [8.01, 6.22, 10.25], [7.37, 1.45, 4.21], [5.03, 5.54, 11.24], [4.27, 5.97, 8.39], [5.04, 8.31, 6.82], [6.52, 2.04, 8.16], [4.71, 0.03, 0.59], [9.2, 4.91, 5.64], [10.68, 4.78, 10.84], [3.06, 0.66, 9.69], [0.71, 7.59, 3.54], [3.77, 7.68, 4.08], [2.52, 2.28, 4.8], [9.57, 2.45, 0.76], [0.35, 9.1, 10.49], [7.0, 6.2, 7.38], [5.3, 10.81, 8.36]]}}, "density": {"method": "The volume that VASP's r²SCAN+rVV10 gave after the learned potential's quench.", "known_error": "It was 4% from the measured density (root mean square) in 45 oxide glasses and dense films.", "g_per_cm3": 2.32}, "thermal_conductivity": {"method": "Calculated by the harmonic theory of Allen and Feldman, in r²SCAN+rVV10 without spin, by our plane-wave PAW DFT code. That relaxed the cell's atoms again at its volume, to 0.003 eV/Å, and found its force constants by perturbation theory, at 500 eV and Γ. They were interpolated to 4×4×4 wavevectors, with the long-ranged forces of the Born charges. A mode's diffusivity sums its couplings to the others by the heat flux, and we gave that sum's delta function a Gaussian's standard deviation of 1.3 meV, which is four spacings of the lower half of the modes. The modes have Bose–Einstein statistics, and the structure is frozen at every temperature. Anharmonicity, the long free paths of sound waves, any electrons' heat and a film's interfaces are left out.", "known_error": "It usually reads low, and it failed its check on films. For about 55 bulk oxide glasses at room temperature, it gave a median 0.8 of the measured value, and 0.65 to 1.1 for eight in ten. About a quarter of those were measured as diffusivities, which we multiplied by our own heat capacities. For 19 oxide and nitride films the median was 0.8 too, but that range was 0.5 to 1.6, and it predicted the changes between one laboratory's films no better than assuming none. In–Zn and In–Ga–Zn oxides read 0.45 to 0.75, and no oxide of Hf or Zr could be checked. Other temperatures are nearly unchecked, and the cold values can be much lower still, as Si₃N₄'s was at 100 K.", "at_300_k_w_per_m_k": 0.598, "along_x_y_and_z_at_300_k_w_per_m_k": [0.565, 0.547, 0.683], "by_temperature_w_per_m_k": {"100 K": 0.363, "150 K": 0.46, "200 K": 0.522, "250 K": 0.566, "300 K": 0.598, "400 K": 0.643, "500 K": 0.672, "600 K": 0.691}}, "dielectric_response": {"method": "Perturbation theory in r²SCAN+rVV10 by our DFT code, on a shifted 2×2×2 mesh, with the ions' part from the harmonic modes at Γ. One soft mode can dominate that part in a cell.", "known_error": "These weren't themselves checked against measurements. In 356 oxide cells both constants were a median 2% above those of a method in VASP, whose static constant erred by about 25% against measured oxides. That one was 1.6 to 1.8 times too high for five of nine films with much La or Zr, and only 0.4 to 0.6 of the four highest measured constants, those of Nb₂O₅, SrTa₂O₆, LaLuO₃ and a bismuth borate.", "electronic_dielectric_constant": 2.24, "static_dielectric_constant": 6.39, "mean_born_charges_e": {"B": 2.14, "Ca": 2.2, "K": 1.17, "Mg": 1.82, "O": -1.62, "Si": 3.0}}, "run_times": ["r²SCAN+rVV10 relaxation, perturbation theory with a field and Allen–Feldman sums in our DFT code (98 atoms): 553 s on 16 vCPUs (AMD EPYC)."]}